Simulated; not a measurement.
{"formula": "YScO3", "space_group": "P6_3/mmc", "property": "quasiparticle band gap", "method": {"name": "G₀W₀ from r²SCAN, without phonons or spin–orbit coupling, but for the values that name the coupling", "program": "dft", "known_error": "In our tests on 25 oxides such as SnO₂, CaO and LaAlO₃, G₀W₀ from r²SCAN missed 12 measured band gaps by 0.4 eV on average, either way, and lay 0.3 above 13 edges of absorption."}, "notes": ["For the gap with spin–orbit coupling, each band edge is moved as the coupling moves it in r²SCAN.", "Excitons absorb light below this gap: by some tens of meV in a covalent semiconductor, by up to several tenths of an eV in an oxide, and by 1 to 4 eV where molecular ions or separate groups, such as NO₂⁻ or VO₄³⁻, hold them.", "The DFT code gives the quasiparticle levels, and our own scripts extrapolate them in plane waves and k-points and interpolate them onto a denser mesh of k-points."], "caution": "Some of these results are doubtful; see the notes after them.", "values": {"band_gap_eV": 5.79, "gap_type": "direct, or nearly so", "valence_top_at": "K", "conduction_bottom_at": "K", "least_direct_gap_eV": 5.79, "numerical_error_eV": 0.11, "quasiparticle_weight_at_valence_top": 0.77, "quasiparticle_weight_at_conduction_bottom": 0.81, "gap_between_the_same_states_in_r²SCAN_eV": 3.75, "gap_between_the_same_states_with_bare_exchange_eV": 14.7, "band_gap_with_spin_orbit_eV": 5.78, "least_direct_gap_with_spin_orbit_eV": 5.78}, "measured": ["Measured on YScO3 (amorphous): band gap 6.0 eV (film).", "Measured on YScO3 (phase not stated): band gap 5.8 eV (film, co-sputtered on Ge)."], "structure": {"cell": {"a": 3.566, "c": 12.27}, "sites": [["Y", "2a", 0, 0, 0], ["Sc", "2c", "1/3", "2/3", 0.25], ["O", "2b", 0, 0, 0.25], ["O", "4f", "1/3", "2/3", 0.0825]], "relaxed_in": "r²SCAN", "starting_structure": "a calculated one from the Materials Project"}, "ground_state": {"method": "r²SCAN", "program": "dft", "energy_above_hull_meV_per_atom": 37, "band_gap_eV": 3.73, "magnetic_order": "none"}, "notes_on_the_results": {"notes": ["Those differ slightly, which adds to the error of any difference between the runs, and can by itself fail a check.", "Other k-points, in another valley or along a flat band, lie so near an edge in energy that whether the gap is direct is too close to tell. Taken at face value, the valence band is 0.05 eV lower at Γ than at K, and the conduction band is 0.01 eV higher at H than at K.", "On 98 k-points, with the screening and the empty bands cut off at 100 eV, G₀W₀'s gap is an unconverged 5.43 eV. Extrapolating the mesh, from 54 and 98 points, changes that by −0.01 eV. Extrapolating the basis, by runs with harder PAW files and cutoffs of up to 260 eV on a coarser mesh, and by a remainder that is fitted to higher cutoffs in small cells, changes it by +0.37 eV. An edge lies between the mesh's points, where the correction is interpolated. The numerical error is about ±0.11 eV, mostly from the basis.", "Spin–orbit coupling changes r²SCAN's gap by under 0.02 eV.", "The remaining notes are on the crystal's structure and ground state.", "Another structure of this formula, one from the Materials Project in space group Pnma, lies 21 meV per atom below the crystal."]}, "run_times": {"this_property": ["G₀W₀@r²SCAN quasiparticle energies with their ground state, 2 runs (10 atoms, 347 bands, 100 eV screening cutoff): 8 s (9 k-points) and 43 s (54 k-points) on 4 vCPUs (AMD EPYC).", "G₀W₀@r²SCAN quasiparticle energies with their ground state (10 atoms, 98 k-points, 347 bands, 100 eV screening cutoff): 39 s on 16 vCPUs (AMD EPYC).", "G₀W₀@r²SCAN quasiparticle energies with their ground state, 3 runs (10 atoms, 9 k-points): from 47 s (370 bands, 105 eV screening cutoff) to 8.2 min (1,326 bands, 260 eV screening cutoff) on 4 vCPUs (AMD EPYC), summing to 11 min.", "r²SCAN single point with band energies (10 atoms, 98 k-points, bands at 24 k-points): 6 s on 4 vCPUs (AMD EPYC).", "r²SCAN+SOC single point with band energies (10 atoms, 98 k-points, with a search for the band edges over many further k-points): 7 s on 16 vCPUs (AMD EPYC).", "Together these used 60 vCPU-minutes."]}}